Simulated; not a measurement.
{"formula": "CaRh6Sn3Si", "space_group": "P-6m2", "property": "Mössbauer parameters", "of": {"nucleus": "119Sn"}, "method": {"name": "r²SCAN", "program": "dft", "known_error": "In our tests its isomer shifts missed 27 measured ones by 0.12 mm/s on average, and its splittings were typically a quarter off, and too large for tin(II)."}, "notes": ["The parameters are for atoms at rest. Velocities are for the γ ray of 23.87 keV. The splitting has the sign of eQVzz, for the excited level's tabulated quadrupole moment Q of −132 mb (Stone, IAEA, INDC(NDS)-0833, 2021).", "The isomer shift is against CaSnO₃ or SnO₂, from the density at the nucleus by a straight line that is fitted to the measured shifts of 27 sites. How well it ranks similar crystals hasn't been tested.", "Spin–orbit coupling is left out, which can move the gradients at and beside Sn. In our tests it moved some heavy elements' by next to nothing, and Bi's in Bi₂Se₃ by over half."], "values": {"sites": {"Sn": {"isomer_shift_mm_per_s": 1.66, "quadrupole_splitting_mm_per_s": -1.13, "Vzz_1e21_V_per_m2": 12.8, "asymmetry": 0.62, "Vzz_axis": "at right angles to c"}}}, "structure": {"cell": {"a": 7.465, "c": 3.904}, "sites": [["Ca", "1a", 0, 0, 0], ["Rh", "3j", 0.5215, 0.4785, 0], ["Rh", "3k", 0.2109, 0.7891, 0.5], ["Sn", "3k", 0.8062, 0.1938, 0.5], ["Si", "1c", "1/3", "2/3", 0]], "relaxed_in": "r²SCAN", "starting_structure": "a guess, made by putting other elements into another crystal's structure, and relaxing or resizing it with learned potentials"}, "ground_state": {"method": "r²SCAN", "program": "dft", "energy_above_hull_meV_per_atom": 0, "magnetic_order": "none"}, "notes_on_the_results": {"notes": ["By Löwdin's projections, Sn's valence shell holds 1.33 s and 2.73 p electrons, of which the p orbital along the axis of Vzz holds 0.85 electrons, and the two across it 0.94 each on average. These counts move charge from anions to cations, so they compare only between sites with like neighbours, and to about 0.03 electron. In our tests an imbalance of under 0.2 electron followed the gradient poorly. In a few test crystals an s electron was worth about +3.6 mm/s of shift, and a p electron −0.4."]}, "run_times": {"this_property": ["r²SCAN single point with electric field gradients (11 atoms, 1,296 k-points): 17 s on 16 vCPUs (AMD EPYC).", "r²SCAN single point with electric field gradients (11 atoms, 637 k-points): 33 s on 4 vCPUs (AMD EPYC).", "r²SCAN single point (11 atoms, 637 k-points): 47 s on 4 vCPUs (AMD EPYC).", "Together these used 9.9 vCPU-minutes."]}}